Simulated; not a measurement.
{"formula": "In2Ga5", "space_group": "C2/m", "property": "optical response and colour of a metal", "method": {"name": "r²SCAN", "program": "dft", "known_error": "In our tests on 21 metals, its reflectance near 633 nm missed the measured one by 4 percentage points in the median, but by 19 to 28 in copper, TiN and AuAl₂, and in an earlier test by 38 in VN."}, "notes": ["The spectrum is that of independent particles, without local fields or spin–orbit coupling. The free electrons' damping isn't calculated, but taken as 0.1 eV. The transitions between bands are smeared by 0.1 eV, and their lifetimes, which would smooth peaks and dips, are left out.", "A reflectance is a flat surface's at normal incidence, and the colour is that of its mirror reflection in daylight. They and ε are means over polarisations. The film is free-standing and has that mean ε, and the sunlight is AM1.5G. The sphere is far smaller than the wavelength, and a value for a range is a mean over photon energy.", "The lowest plasmon is taken as the first energy at which ε₁ rises through zero with an ε₂ under 2, or under 5 if that zero is sharp. The strongest peak of energy loss can lie far higher. Over 8 eV ε₁ often grazes zero, so the plasmon can be many eV wide, and another zero could have counted. Its energy hasn't been tested against measurement."], "structure": {"cell": {"a": 11.651, "b": 4.226, "c": 7.117, "beta": 122.74}, "sites": [["In", "4i", 0.374, 0, 0.6674], ["Ga", "2a", 0, 0, 0], ["Ga", "4i", 0.0881, 0, 0.7121], ["Ga", "4i", 0.2624, 0, 0.1798]], "relaxed_in": "r²SCAN", "starting_structure": "a calculated one from the Alexandria database"}, "values": {"unscreened_plasma_energy_of_free_electrons_eV": 7.35, "least_unscreened_plasma_energy_over_polarisations_eV": 6.37, "polarisation_of_plasmon_and_onset": "in the direction in which the crystal conducts best", "lowest_plasmon_eV": 12.75, "interband_onset_eV": null, "reflectance_percent": {"450 nm": 84, "550 nm": 84, "633 nm": 83, "650 nm": 83}, "permittivity_at_633_nm": {"ε1": -39, "ε2": 33}, "interband_ε2": {"0.5 eV": 141, "0.75 eV": 96, "1 eV": 78, "1.25 eV": 72, "1.5 eV": 55, "2 eV": 30, "3 eV": 9.4, "5 eV": 2.4}, "plasmonic_quality_−ε1/ε2_at_633_nm": 1.2, "colour_CIELAB": {"L*": 93, "a*": 0, "b*": 0, "C*": 0}, "sunlight_absorbed_by_an_opaque_piece_percent": 17, "daylight_through_a_10_nm_film_percent": 10, "width_of_hyperbolic_range_eV": 0.0, "absorption_of_a_small_sphere_in_water_um2_per_um3": {"400 to 700 nm": 5.1, "700 to 1350 nm": 1.6}, "mean_interband_ε2_from_800_to_2500_nm": 83}, "ground_state": {"method": "r²SCAN", "program": "dft", "energy_above_hull_meV_per_atom": 51, "magnetic_order": "none"}, "notes_on_the_results": {"notes": ["The free electrons' plasma energy is 7.35 eV (8.1 at 15° from c, 7.5 along b and 6.4 at 17° from a). The plasmon is given for light polarised in the direction in which the crystal conducts best. With the transitions between bands, the lowest plasmon lies at 12.75 eV, where that polarisation's ε₁ rises through zero and ε₂, with the free electrons' part, is 0.12.", "For light polarised in the direction in which the crystal conducts best, the ε₂ of the transitions between bands is already over 1 at 0.3 eV, the lowest energy that is looked at, so no onset is given. A clear window, in which it stays under 1 just above the plasmon, is looked for only where the plasmon lies under 5 eV.", "At 633 nm, depending on the polarisation, the reflectance runs from 81 to 87%, a contrast of 7 points by the unrounded values.", "The absorption of a small sphere of it in water has no strong, clear peak between 0.5 and 5 eV, but rises to 66 μm² per μm³ by 5 eV. The sphere's plasmon needs ε₁ near −3.5 and a small ε₂.", "From 0.98 eV to 1.06 eV, ε₁ is negative for one polarisation and positive for another. But to count as hyperbolic it has to be larger in size than ε₂ in both, and no such range is 0.05 eV wide. Within that stretch it comes nearest at 1.03 eV, where ε is −83 + 94i at 10° from c and 1.5 + 93i nearly perpendicular to the bc plane."]}, "run_times": {"this_property": ["r²SCAN single point with independent-particle optics (7 atoms, 400 k-points, 200-point k-mesh for the optics, 90 bands, k·p interpolation between the k-points): 78 s on 4 vCPUs (AMD EPYC)."]}}